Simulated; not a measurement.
{"formula": "LuAuAl", "space_group": "P-62m", "property": "Mössbauer parameters", "of": {"nucleus": "197Au"}, "method": {"name": "r²SCAN", "program": "dft", "known_error": "Those of linear gold(I) were 11 to 38% too small, and those of square-planar gold(III) up to 1.9 mm/s off, most of all where the measured one is near zero."}, "notes": ["Spin–orbit coupling is left out, which can move the gradients at and beside Lu and Au. In our tests it moved some heavy elements' by next to nothing, and Bi's in Bi₂Se₃ by over half.", "The line was fitted to shifts from −1.47 to +2.45 mm/s, so one outside that range may be further off."], "values": {"sites": {"Au1": {"isomer_shift_mm_per_s": null, "quadrupole_splitting_mm_per_s": -1.19, "Vzz_1e21_V_per_m2": -11.2, "asymmetry": 0, "Vzz_axis": "along c"}, "Au2": {"isomer_shift_mm_per_s": null, "quadrupole_splitting_mm_per_s": 1.9, "Vzz_1e21_V_per_m2": 17.9, "asymmetry": 0, "Vzz_axis": "along c"}}}, "structure": {"cell": {"a": 7.129, "c": 4.048}, "sites": [["Lu", "3f", 0.4144, 0, 0], ["Au", "1a", 0, 0, 0], ["Au", "2d", "1/3", "2/3", 0.5], ["Al", "3g", 0.7577, 0, 0.5]], "relaxed_in": "r²SCAN", "starting_structure": "a calculated one from the Materials Project"}, "ground_state": {"method": "r²SCAN", "program": "dft", "energy_above_hull_meV_per_atom": 0, "magnetic_order": "none"}, "notes_on_the_results": {"notes": ["The parameters are for atoms at rest. Velocities are for the γ ray of 77.3 keV. The splitting has the sign of eQVzz, for the ground level's tabulated quadrupole moment Q of +547 mb (Stone, IAEA, INDC(NDS)-0833, 2021). A site's number counts its element's sites in the structure's order.", "At Au1 the isomer shift comes out as +5.33 mm/s.", "At Au2 the isomer shift comes out as +5.92 mm/s.", "By Löwdin's projections in the DFT code, Au1's d orbitals hold 9.48 electrons, and dxy + dx²−y² − (dxz + dyz)/2 − dz² is +0.03, with z along the axis of Vzz; Au2's d orbitals hold 9.49 electrons, and dxy + dx²−y² − (dxz + dyz)/2 − dz² is +0.01, with z along the axis of Vzz. These counts move charge from anions to cations, so they compare only between sites with like neighbours, and to about 0.03 electron. A positive imbalance makes Vzz more positive, but uneven p orbitals, which aren't counted, often outweigh it.", "The isomer shift is against a source in Pt, from the density at the nucleus by a straight line that is fitted to the measured shifts of 12 sites. It misses those by nearly a fifth of their range, so the shift isn't given as a value."]}, "run_times": {"this_property": ["r²SCAN single point with electric field gradients (9 atoms, 2,880 k-points): 1.8 min on 4 vCPUs (Intel Xeon).", "r²SCAN single point with electric field gradients on a coarser k-mesh as a check (9 atoms, 1,296 k-points): 60 s on 4 vCPUs (Intel Xeon).", "r²SCAN single point (9 atoms, 588 k-points): 36 s on 4 vCPUs (AMD EPYC).", "Together these used 13 vCPU-minutes."]}}